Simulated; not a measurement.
{"formula": "CoNi2Sn4", "space_group": "C2/m", "property": "plasma frequency and Fermi velocity", "method": {"name": "r²SCAN", "program": "The DFT code and BoltzTraP2 26.3.1", "known_error": "In our tests on 28 metals, its plasma frequencies missed the measured ones by 13% in the median and were mostly too high, most of all in the magnets Fe and FeSn, at 1.7 and 2.6 times the measured."}, "notes": ["BoltzTraP2 interpolated the bands from 1234 irreducible k-points. The sums over the Fermi surface are at 300 K, without spin–orbit coupling. The plasma frequency is Drude's, unscreened. All electrons are taken to have one mean free path λ, which isn't calculated. Correlations that make electrons heavier are left out.", "The remaining notes are on the crystal's structure and ground state.", "r²SCAN puts the magnetic metals Cr, Fe and Co too low in energy beside many of their compounds, so one that has been made can seem unstable, most of all where that element is among its competing phases. r²SCAN puts grey tin, the reference for Sn, about 0.1 eV per atom too far below white tin, the metal (against the real difference in Mehl et al., arXiv:2010.07168). So a metal's formation energy can be about 0.1 eV too high for each Sn atom, as our fit to measured intermetallics also finds, with a wide scatter. That changes its energy above the hull only where elemental Sn is a competing phase."], "structure": {"cell": {"a": 12.203, "b": 4.018, "c": 5.218, "beta": 105.18}, "sites": [["Co", "2a", 0, 0, 0], ["Ni", "4i", 0.2165, 0, 0.3359], ["Sn", "4i", 0.1689, 0, 0.8108], ["Sn", "4i", 0.4272, 0, 0.6944]], "relaxed_in": "r²SCAN", "starting_structure": "a calculated one from the Alexandria database"}, "values": {"plasma_frequency_eV": 4.62, "rms_fermi_velocity_1e5_m_per_s": 5.33, "resistivity_times_mean_free_path_1e-16_ohm_m2": 13.0, "lowest_plasma_frequency_eV": 3.14, "highest_plasma_frequency_eV": 5.75, "resistivity_times_mean_free_path_along_best_axis_1e-16_ohm_m2": 8.84, "resistivity_times_mean_free_path_along_worst_axis_1e-16_ohm_m2": 26.4}, "ground_state": {"method": "r²SCAN", "program": "dft", "energy_above_hull_meV_per_atom": 47, "magnetic_order": "none"}, "notes_on_the_results": {"notes": ["The plasma frequency is 5.75 eV along b, 4.58 at 11° from c and 3.14 at 11° from the normal to the bc plane, with a root mean square of 4.62. On their own k-mesh, these sums have 0.51 states per eV and atom at the Fermi level.", "The resistivity times λ is 8.84 × 10⁻¹⁶ Ω m² along b, 12.6 at 13° from c and 26.4 at 13° from the normal to the bc plane, with a harmonic mean of 13.0."]}, "run_times": {"this_property": ["r²SCAN single point with band energies, 5 runs (7 atoms, 392 k-points): from 9 s (bands at 165 k-points) to 19 s (bands at 1,234 k-points) on 16 vCPUs (AMD EPYC), summing to 65 s.", "BoltzTraP2, band interpolation and Boltzmann transport, 3 runs (7 atoms, 5 bands): from 6 s (165 irreducible k-points) to 10 s (1,234 irreducible k-points) on 4 vCPUs (Intel Xeon), summing to 22 s.", "Together these used 19 vCPU-minutes."]}}